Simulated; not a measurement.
{"formula": "MnCo", "space_group": "R-3m", "property": "optical response and colour of a metal", "method": {"name": "r²SCAN", "program": "dft", "known_error": "In our tests on 21 metals, its reflectance near 633 nm missed the measured one by 4 percentage points in the median, but by 19 to 28 in copper, TiN and AuAl₂, and in an earlier test by 38 in VN."}, "notes": ["The spectrum is that of independent particles, without local fields or spin–orbit coupling. The free electrons' damping isn't calculated, but taken as 0.1 eV. The transitions between bands are smeared by 0.1 eV, and their lifetimes, which would smooth peaks and dips, are left out.", "A reflectance is a flat surface's at normal incidence, and the colour is that of its mirror reflection in daylight. They and ε are means over polarisations. The film is free-standing and has that mean ε, and the sunlight is AM1.5G. The sphere is far smaller than the wavelength, and a value for a range is a mean over photon energy. The dip is the lowest clear local minimum from 390 to 750 nm, and its place is only rough.", "These are the figures of the magnetic order that is given, and can change much with that order. The plasma energy and colour can be far off if the moments are false.", "The lowest plasmon is taken as the first energy at which ε₁ rises through zero with an ε₂ under 2, or under 5 if that zero is sharp. The strongest peak of energy loss can lie far higher. Over 8 eV ε₁ often grazes zero, so the plasmon can be many eV wide, and another zero could have counted. Its energy hasn't been tested against measurement.", "The remaining notes are on the crystal's structure and ground state.", "r²SCAN puts the magnetic metals Cr, Fe and Co too low in energy beside many of their compounds, so one that has been made can seem unstable, most of all where that element is among its competing phases.", "r²SCAN can give a metal moments that are too large, or that the real one lacks, and can choose the wrong order.", "r²SCAN's large moments on Mn made several metals' volumes over 5% too large in our tests."], "caution": "The crystal's structure or ground state is in some doubt; see the notes after the results.", "values": {"unscreened_plasma_energy_of_free_electrons_eV": 4.12, "least_unscreened_plasma_energy_over_polarisations_eV": 1.89, "polarisation_of_plasmon_and_onset": "across c", "lowest_plasmon_eV": 11.33, "interband_onset_eV": null, "reflectance_percent": {"450 nm": 55, "550 nm": 56, "633 nm": 60, "650 nm": 60}, "permittivity_at_633_nm": {"ε1": -5.1, "ε2": 22}, "dip_in_reflectance": {"wavelength_nm": 480, "reflectance_percent": 52}, "interband_ε2": {"0.5 eV": 58, "0.75 eV": 60, "1 eV": 57, "1.25 eV": 31, "1.5 eV": 26, "2 eV": 21, "3 eV": 15, "5 eV": 6.3}, "plasmonic_quality_−ε1/ε2_at_633_nm": 0.23, "colour_CIELAB": {"L*": 80, "a*": 2, "b*": 1, "C*": 3}, "sunlight_absorbed_by_an_opaque_piece_percent": 37, "daylight_through_a_10_nm_film_percent": 23, "width_of_hyperbolic_range_eV": 0.0, "absorption_of_a_small_sphere_in_water_um2_per_um3": {"400 to 700 nm": 14, "700 to 1350 nm": 4.6}, "mean_interband_ε2_from_800_to_2500_nm": 46}, "structure": {"cell": {"a": 2.701, "c": 24.039}, "sites": [["Mn", "6c", 0, 0, 0.1225], ["Co", "6c", 0, 0, 0.3731]], "relaxed_in": "r²SCAN", "starting_structure": "a calculated one from the Alexandria database"}, "ground_state": {"method": "r²SCAN", "program": "dft", "energy_above_hull_meV_per_atom": 267, "magnetic_order": "antiferromagnetic"}, "notes_on_the_results": {"notes": ["The free electrons' plasma energy is 4.12 eV (4.9 across c and 1.9 along c). The plasmon is given for light polarised across c, where the crystal conducts best. That polarisation's ε₁ first rises through zero at 2.65 eV, but with an ε₂ of 15 that is too damped to count as a plasmon. The lowest zero that is sharp, or has little loss, is the plasmon at 11.33 eV.", "For light polarised across c, the ε₂ of the transitions between bands is already over 1 at 0.3 eV, the lowest energy that is looked at, so no onset is given. A clear window, in which it stays under 1 just above the plasmon, is looked for only where the plasmon lies under 5 eV.", "At 633 nm, depending on the polarisation, it reflects 58% across c and 63% along c, a contrast of 4 points by the unrounded values.", "The absorption of a small sphere of it in water has no strong, clear peak between 0.5 and 5 eV, but rises to 83 μm² per μm³ by 5 eV. The sphere's plasmon needs ε₁ near −3.5 and a small ε₂.", "From 0.3 eV, the lowest energy that is looked at, to 0.97 eV, ε₁ is negative for one polarisation and positive for another, and that is the widest of several such stretches. But to count as hyperbolic it has to be larger in size than ε₂ in both, and no such range is 0.05 eV wide. Within that stretch it comes nearest at 0.54 eV, where ε is −56 + 70i across c and 47 + 58i along c.", "The remaining notes are on the crystal's structure and ground state.", "Another structure of this formula, one from the Materials Project in space group Pm-3m, lies 197 meV per atom below the crystal."]}, "run_times": {"this_property": ["r²SCAN single point with independent-particle optics (8 atoms, 841 k-points, 139 bands, k·p interpolation between the k-points, spin-polarised): 7.4 min on 4 vCPUs (Intel Xeon)."]}}